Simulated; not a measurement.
{"material": "amorphous SiO₂/largely crystalline HfO₂ with an oxide layer of 50% Al and 50% Ba", "family": "dipole layers between amorphous silica and largely crystalline hafnia", "design": {"dopant": "Ba", "codopant": "Al", "share": 50}, "added_cations_1e14_per_cm2": {"Al": 3.63, "Ba": 3.63}, "method": "Learned potentials made this structure. NEP89 quenched the two films, and PET-MAD relaxed them, and then, with every mass set to 25 u, melted the middle of the stack at 5000 K, held it at 3200 K for 4.5 ps, cooled it to 1400 K in 9 ps and then to 100 K, and relaxed it. r²SCAN at 500 eV (PAW, Γ point, dipole correction) then relaxed it for up to 12 steps, towards 0.12 eV/Å. Atoms tagged 0 stayed where the potentials put them, and those tagged 2 moved as one body. The undoped stacks' and crystalline oxides' values were calculated beforehand in the DFT code, with the same PAW files. A threshold shift is the vacuum step of a blank, which is the same stack with a layer of HfO₂, less this stack's.", "check_against_measurements": "This method missed its check: for six elements, differences between mean shifts were 0.32 V off, where 0.25 was allowed and predicting no change gives 0.44. That supports a large change's direction, and not its size. The other quantities are unchecked. Measured with Al alone, in other stacks: +40 mV for each 10¹⁴/cm² (Suarez-Segovia et al., IEEE Electron Device Letters), and +0.12 V for 0.56 nm of its oxide (Zheng et al., IEEE Transactions on Electron Devices, 2022). No measured shift was compared for Ba.", "limits": "There is no silicon channel, gate metal or fixed charge, and the layer was put at the interface by hand. The potentials have no explicit long-range electrostatics. PET-MAD's energies favour large dipoles more than r²SCAN's do, so it probably exaggerates differences between layers. The slab's free faces can set its gap. The melt's height is fixed by an assumed volume for each oxide, which the added thickness mostly repeats.", "note": "This is one small glass. Its step scatters from glass to glass by 0.6 to 1.2 V, depending on the layer, so only the mean of many is a prediction. A state's shares are as the DFT code divides it among the atoms, and another division would give other shares.", "zero_of_the_shifts": "The blank only adds HfO₂ to HfO₂, which should shift nothing, yet its vacuum step lies 0.26 ± 0.05 V from that of the stack with no layer, for an unknown cause. So the zero of these shifts is unsure by about that much, and those from the blank were mostly more negative than the measured ones.", "threshold_shift_of_all_cells_V": {"mean": -0.695, "standard_error": 0.081, "cells": 128, "mean_from_the_stack_with_no_layer": -0.43}, "r2SCAN": {"vacuum_step_hafnia_less_silica_eV": 0.282, "slab_gap_eV": 2.721, "highest_filled_state_shares": {"O": 0.92, "Si": 0.01, "Hf": 0.0, "Al": 0.02, "Ba": 0.05}, "lowest_empty_state_shares": {"O": 0.56, "Si": 0.43, "Hf": 0.0, "Al": 0.0, "Ba": 0.0}, "threshold_shift_V": -2.144, "largest_force_left_eV_per_angstrom": 0.094, "dopants": {"Al": {"effective_coordination_number": 4.17, "oxygen_bond_angstrom": 1.789, "share_of_its_oxygens_on_Si": 0.19, "share_of_its_oxygens_on_Hf": 0.69}, "Ba": {"effective_coordination_number": 5.57, "oxygen_bond_angstrom": 2.738, "share_of_its_oxygens_on_Si": 0.56, "share_of_its_oxygens_on_Hf": 0.31}}, "Si_O_Si_bridges": 44, "oxygens_on_one_Si": 7, "O_O_bonds": 0}, "structure_from_the_learned_potentials": {"cell_angstrom": [10.5, 10.5, 29.0], "elements": "O O O O Si O Si O O O O O Si O O Si Si Si O Si Si O O O Si O Si O O Si O O O Si O O O O O Si Si O O Si O O O O O Si Si O O O O O O Si Si O Si O O O Si Si O O Si O O Si O Hf Hf O O O O O O O O O O O O Hf O O Hf Hf O O O Hf Hf O O Hf O Hf Hf O Hf Hf Hf Hf O O Hf O Hf O O O O O O O O O O Hf O O O O Hf Hf Hf Hf O O O O Hf O Hf O O Hf O O Al O Ba O Ba Ba O Al Ba O O O O Al O O O Al", "tags": "010011110010000101000110111100010010000011101100100010111111000110101101212112222211122112221222111211121121112222121111211121222112122222212111111111111111111111", "positions_angstrom": [[7.958, 3.794, 7.58], [6.371, 8.695, 9.938], [5.118, 6.359, 5.28], [9.864, 5.05, 6.029], [2.903, 9.745, 9.451], [0.685, 2.81, 9.642], [3.458, 3.619, 11.221], [3.874, 10.188, 12.648], [9.252, 0.925, 7.732], [0.346, 1.408, 5.599], [4.778, 4.546, 11.486], [6.62, 9.999, 7.594], [1.799, 3.466, 8.543], [5.679, 4.941, 7.369], [5.818, 0.955, 5.421], [9.053, 8.311, 12.048], [1.825, 1.175, 6.276], [3.656, 8.664, 12.123], [1.164, 7.209, 6.487], [4.845, 2.131, 5.972], [5.746, 4.946, 5.736], [6.409, 3.644, 9.64], [3.977, 2.077, 11.443], [1.703, 10.051, 6.282], [0.94, 1.326, 10.407], [10.207, 8.17, 13.11], [6.323, 7.576, 11.126], [7.362, 4.502, 12.018], [5.318, 7.782, 7.61], [0.31, 5.913, 7.061], [3.46, 8.271, 5.935], [0.855, 1.54, 11.955], [8.858, 8.914, 8.761], [5.643, 9.071, 8.543], [3.02, 8.708, 10.648], [2.117, 8.838, 8.36], [7.311, 4.863, 5.272], [4.976, 3.59, 5.22], [1.847, 2.175, 7.564], [2.095, 8.552, 6.762], [9.564, 7.63, 9.214], [8.652, 9.829, 11.867], [7.942, 0.856, 10.025], [9.296, 1.217, 6.102], [7.639, 7.538, 12.096], [3.019, 3.796, 9.592], [4.357, 10.012, 8.861], [9.771, 6.56, 8.086], [6.33, 6.208, 10.274], [6.4, 3.652, 8.053], [5.002, 7.804, 6.01], [8.697, 2.614, 5.526], [9.805, 7.432, 10.736], [8.28, 0.032, 5.553], [10.434, 0.135, 9.861], [6.195, 0.542, 11.886], [2.395, 4.138, 12.326], [9.03, 0.128, 9.097], [4.797, 1.097, 12.497], [0.917, 6.146, 13.958], [6.719, 10.214, 5.957], [3.318, 1.574, 5.698], [5.481, 2.404, 7.482], [8.39, 1.825, 12.681], [7.803, 0.742, 11.701], [8.514, 4.124, 6.084], [2.321, 0.674, 9.818], [6.064, 8.851, 5.332], [6.295, 4.682, 10.885], [5.055, 7.835, 12.087], [1.253, 4.799, 7.794], [1.175, 7.702, 13.732], [6.216, 2.382, 21.956], [8.509, 9.548, 19.669], [7.681, 2.379, 23.349], [5.144, 2.019, 18.366], [9.986, 5.755, 18.112], [0.963, 5.882, 21.96], [0.963, 9.386, 21.956], [0.966, 2.385, 21.966], [8.939, 9.395, 21.759], [3.727, 7.636, 23.715], [5.048, 4.268, 16.749], [10.112, 4.154, 20.117], [1.487, 8.886, 14.783], [6.533, 4.128, 23.778], [3.69, 9.396, 21.76], [0.792, 0.699, 18.36], [10.187, 2.469, 18.122], [3.725, 4.134, 23.726], [5.103, 7.63, 22.25], [7.685, 5.879, 23.348], [4.745, 9.497, 18.158], [1.288, 7.635, 23.768], [8.941, 2.383, 21.767], [5.097, 0.632, 22.248], [6.205, 3.858, 18.286], [4.492, 6.564, 17.812], [7.335, 5.686, 18.01], [10.347, 0.635, 22.251], [4.774, 0.49, 20.209], [8.574, 6.378, 16.454], [3.418, 9.284, 19.595], [6.538, 7.63, 23.774], [3.548, 5.931, 19.601], [6.127, 7.875, 18.094], [7.686, 9.384, 23.345], [3.548, 2.292, 19.608], [10.046, 0.746, 20.073], [1.825, 9.194, 17.725], [2.435, 5.882, 23.345], [6.212, 9.381, 21.96], [2.434, 2.383, 23.354], [8.973, 4.134, 23.722], [7.568, 7.668, 19.596], [1.281, 0.632, 23.778], [3.325, 5.212, 14.978], [2.24, 5.493, 17.749], [2.355, 4.143, 19.976], [7.443, 0.842, 19.9], [8.972, 0.632, 23.724], [10.041, 7.502, 20.138], [4.841, 4.205, 19.89], [8.596, 5.817, 19.705], [6.53, 0.632, 23.774], [2.242, 7.519, 19.687], [3.723, 0.635, 23.722], [1.285, 4.136, 23.78], [10.35, 7.635, 22.246], [8.703, 2.434, 19.606], [0.598, 7.608, 18.458], [10.349, 4.132, 22.254], [7.128, 9.731, 18.164], [8.94, 5.885, 21.762], [8.977, 7.636, 23.716], [3.693, 5.88, 21.762], [2.434, 9.387, 23.344], [3.69, 2.387, 21.768], [5.097, 4.128, 22.254], [2.322, 0.515, 19.705], [6.214, 5.878, 21.963], [0.987, 4.053, 18.558], [4.814, 7.609, 20.112], [7.545, 4.094, 19.994], [5.947, 0.45, 18.815], [7.659, 2.627, 17.807], [2.08, 1.226, 14.242], [10.003, 9.416, 18.377], [5.799, 4.262, 14.204], [9.885, 3.855, 12.218], [2.17, 2.41, 18.075], [3.712, 5.403, 16.65], [9.132, 2.424, 15.597], [8.326, 4.937, 15.242], [0.852, 3.433, 14.542], [0.397, 0.464, 16.306], [2.547, 7.791, 12.862], [0.677, 9.237, 16.258], [7.061, 7.615, 16.348], [10.255, 7.716, 16.481], [4.816, 1.831, 13.898], [1.941, 4.718, 14.034]]}, "structure_after_r2SCAN": {"cell_angstrom": [10.5, 10.5, 29.0], "elements": "O O O O Si O Si O O O O O Si O O Si Si Si O Si Si O O O Si O Si O O Si O O O Si O O O O O Si Si O O Si O O O O O Si Si O O O O O O Si Si O Si O O O Si Si O O Si O O Si O Hf Hf O O O O O O O O O O O O Hf O O Hf Hf O O O Hf Hf O O Hf O Hf Hf O Hf Hf Hf Hf O O Hf O Hf O O O O O O O O O O Hf O O O O Hf Hf Hf Hf O O O O Hf O Hf O O Hf O O Al O Ba O Ba Ba O Al Ba O O O O Al O O O Al", "tags": "010011110010000101000110111100010010000011101100100010111111000110101101212112222211122112221222111211121121112222121111211121222112122222212111111111111111111111", "positions_angstrom": [[7.958, 3.794, 7.58], [6.329, 8.611, 9.937], [5.118, 6.359, 5.28], [9.864, 5.05, 6.029], [2.906, 9.722, 9.454], [0.707, 2.784, 9.655], [3.491, 3.432, 11.18], [3.727, 10.012, 12.623], [9.252, 0.925, 7.732], [0.346, 1.408, 5.599], [4.757, 4.415, 11.482], [6.62, 9.999, 7.594], [1.799, 3.466, 8.543], [5.679, 4.941, 7.369], [5.818, 0.955, 5.421], [8.983, 8.139, 12.086], [1.825, 1.175, 6.276], [3.54, 8.487, 12.078], [1.164, 7.209, 6.487], [4.845, 2.131, 5.972], [5.746, 4.946, 5.736], [6.414, 3.596, 9.633], [4.088, 1.904, 11.312], [1.703, 10.051, 6.282], [0.926, 1.295, 10.43], [10.112, 7.883, 13.165], [6.24, 7.49, 11.132], [7.32, 4.394, 12.047], [5.318, 7.782, 7.61], [0.31, 5.913, 7.061], [3.46, 8.271, 5.935], [0.815, 1.407, 11.985], [8.858, 8.914, 8.761], [5.643, 9.071, 8.543], [3.05, 8.601, 10.562], [2.117, 8.838, 8.36], [7.311, 4.863, 5.272], [4.976, 3.59, 5.22], [1.847, 2.175, 7.564], [2.095, 8.552, 6.762], [9.494, 7.598, 9.222], [8.671, 9.677, 11.879], [7.9, 0.745, 10.071], [9.296, 1.217, 6.102], [7.524, 7.461, 12.142], [3.054, 3.723, 9.561], [4.357, 10.012, 8.861], [9.771, 6.56, 8.086], [6.29, 6.119, 10.29], [6.4, 3.652, 8.053], [5.002, 7.804, 6.01], [8.697, 2.614, 5.526], [9.684, 7.33, 10.735], [8.28, 0.032, 5.553], [10.423, 0.127, 9.837], [6.118, 0.242, 11.908], [2.411, 3.824, 12.292], [9.017, 0.112, 9.101], [4.711, 0.88, 12.448], [0.85, 5.697, 13.669], [6.719, 10.214, 5.957], [3.318, 1.574, 5.698], [5.481, 2.404, 7.482], [8.216, 1.583, 12.792], [7.718, 0.528, 11.734], [8.514, 4.124, 6.084], [2.304, 0.633, 9.834], [6.064, 8.851, 5.332], [6.27, 4.596, 10.907], [4.954, 7.69, 12.082], [1.253, 4.799, 7.794], [1.098, 7.27, 13.645], [5.813, 1.494, 21.96], [8.172, 8.679, 19.672], [7.277, 1.492, 23.353], [4.817, 1.139, 18.348], [9.728, 4.935, 18.105], [0.559, 4.995, 21.964], [0.56, 8.499, 21.96], [0.562, 1.498, 21.97], [8.535, 8.508, 21.762], [3.324, 6.748, 23.719], [4.733, 3.41, 16.672], [9.731, 3.295, 20.098], [1.493, 8.177, 14.896], [6.13, 3.24, 23.782], [3.287, 8.509, 21.764], [0.463, -0.151, 18.406], [9.867, 1.611, 18.14], [3.322, 3.246, 23.73], [4.7, 6.743, 22.254], [7.282, 4.991, 23.352], [4.442, 8.616, 18.16], [0.885, 6.747, 23.772], [8.538, 1.495, 21.771], [4.694, -0.255, 22.252], [5.86, 2.982, 18.242], [4.236, 5.699, 17.847], [7.103, 4.769, 17.932], [9.944, -0.252, 22.255], [4.423, -0.39, 20.194], [8.396, 5.574, 16.456], [3.086, 8.408, 19.591], [6.135, 6.742, 23.778], [3.228, 5.054, 19.615], [5.848, 7.014, 18.039], [7.282, 8.496, 23.349], [3.217, 1.416, 19.612], [9.672, -0.125, 20.08], [1.547, 8.374, 17.8], [2.032, 4.995, 23.349], [5.809, 8.494, 21.964], [2.03, 1.496, 23.358], [8.57, 3.246, 23.726], [7.232, 6.78, 19.541], [0.878, -0.255, 23.781], [3.218, 4.853, 14.972], [2.008, 4.567, 17.753], [1.983, 3.263, 20.014], [7.084, -0.034, 19.882], [8.569, -0.256, 23.727], [9.669, 6.635, 20.139], [4.478, 3.317, 19.848], [8.265, 4.919, 19.69], [6.127, -0.255, 23.778], [1.899, 6.629, 19.681], [3.32, -0.252, 23.726], [0.881, 3.249, 23.784], [9.947, 6.748, 22.25], [8.338, 1.563, 19.601], [0.271, 6.784, 18.495], [9.946, 3.244, 22.258], [6.825, 8.866, 18.132], [8.537, 4.997, 21.766], [8.574, 6.749, 23.72], [3.289, 4.992, 21.766], [2.031, 8.499, 23.348], [3.287, 1.5, 21.772], [4.694, 3.241, 22.257], [1.98, -0.342, 19.736], [5.811, 4.99, 21.967], [0.679, 3.196, 18.572], [4.444, 6.74, 20.132], [7.164, 3.215, 19.966], [5.606, -0.439, 18.801], [7.339, 1.772, 17.762], [2.042, 0.83, 14.462], [9.681, 8.563, 18.393], [5.711, 3.999, 14.221], [9.755, 3.621, 12.482], [1.857, 1.546, 18.073], [3.456, 4.616, 16.662], [8.843, 1.594, 15.62], [8.286, 4.188, 15.165], [0.884, 3.019, 14.588], [0.154, -0.35, 16.329], [2.365, 7.596, 12.679], [0.522, 8.436, 16.279], [6.798, 6.714, 16.292], [10.056, 6.925, 16.448], [4.677, 1.611, 13.848], [1.909, 4.304, 13.976]]}, "run_times": ["melt and quench of 2 cells with the learned potential PET-MAD, 64 runs (162 atoms): 2,515 to 5,271 s each on 4 vCPUs (AMD EPYC, Intel Xeon).", "r²SCAN relaxation, 128 runs (162 atoms): 84 to 915 s each on 16 vCPUs (AMD EPYC, Intel Xeon).", "HSE06 single point, 4 runs (162 atoms): 379 to 1,149 s each on 16 vCPUs (AMD EPYC, Intel Xeon)."]}